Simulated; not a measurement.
{"formula": "Rb3SmP2S8", "space_group": "P2_1", "property": "Raman spectrum", "method": {"name": "harmonic modes at Γ, from force constants by displacements in r²SCAN+rVV10, and Born charges and Raman tensors by perturbation theory in r²SCAN, with Placzek's formula for a powder's areas at 532 nm and 300 K, off resonance", "program": "Our DFT code, with our own scripts for the modes, their symmetries and their areas", "known_error": "In our tests on 40 insulators, half of 110 measured Raman lines were met within 1.4%, and nine in ten within 7%; the line of largest area was the one that is measured strongest in 8 of 10 crystals (whose spectra we took from memory), and no efficiency was set against a measured one."}, "notes": ["Strongest means of largest area. Widths aren't calculated, and a narrow line may stand taller.", "Only a few kinds of bond are examined in naming a mode's motion, so it may also stretch others.", "Our tests of these vibrations against measurement had no crystal with a partly filled 4f shell in the core.", "Stability away from Γ wasn't calculated.", "The remaining notes are on the crystal's structure and ground state.", "Sm is calculated as trivalent, with its 4f electrons held in the core, so their moment and levels are left out. Its PAW file is pslibrary's, regenerated with an added f projector that was set by agreement with VASP.", "Sm's empty 4f level may really lie below the conduction band, and narrow the gap.", "The gap in r²SCAN+rVV10 is usually too narrow, unless a real 4f level lies inside it."], "caution": "Some of these results are doubtful; see the notes after them.", "structure": {"cell": {"a": 9.624, "b": 6.758, "c": 11.373, "beta": 89.37}, "sites": [["Rb", "2a", 0.0995, -0.001, 0.347], ["Rb", "2a", 0.1348, 0.4961, 0.0878], ["Rb", "2a", 0.3421, 0.5, 0.5657], ["Sm", "2a", 0.3888, 0.9792, 0.8493], ["P", "2a", 0.1302, 0.0018, 0.6857], ["P", "2a", 0.4067, 0.0192, 0.1607], ["S", "2a", 0.0564, 0.5072, 0.3917], ["S", "2a", 0.1497, 0.7523, 0.7891], ["S", "2a", 0.1585, 0.242, 0.7938], ["S", "2a", 0.2302, 0.9987, 0.0633], ["S", "2a", 0.3039, 0.9975, 0.5805], ["S", "2a", 0.3981, 0.2592, 0.2695], ["S", "2a", 0.433, 0.5748, 0.9557], ["S", "2a", 0.4307, 0.7703, 0.2591]], "relaxed_in": "r²SCAN+rVV10", "starting_structure": "a calculated one from the Materials Project"}, "values": {"lines_allowed_by_symmetry": 81, "strongest_line_cm-1": 429, "strongest_line_percent_of_area": 35, "strongest_line_efficiency_1e-9_per_cm_per_sr": 480, "total_efficiency_1e-9_per_cm_per_sr": 1400, "lines": [{"frequency_cm-1": 35, "symmetry": "B", "area_percent_of_strongest": null, "kinetic_energy_and_motion": "Rb 80%, S 15%"}, {"frequency_cm-1": 36, "symmetry": "A", "area_percent_of_strongest": null, "kinetic_energy_and_motion": "Rb 82%, S 17%"}, {"frequency_cm-1": 40, "symmetry": "B", "area_percent_of_strongest": null, "kinetic_energy_and_motion": "Rb 51%, S 30%"}, {"frequency_cm-1": 41, "symmetry": "A", "area_percent_of_strongest": null, "kinetic_energy_and_motion": "Rb 69%, S 22%"}, {"frequency_cm-1": 43, "symmetry": "B", "area_percent_of_strongest": null, "kinetic_energy_and_motion": "Rb 67%, S 23%"}, {"frequency_cm-1": 44, "symmetry": "A", "area_percent_of_strongest": null, "kinetic_energy_and_motion": "Rb 82%, S 15%"}, {"frequency_cm-1": 48, "symmetry": "B", "area_percent_of_strongest": null, "kinetic_energy_and_motion": "Rb 85%"}, {"frequency_cm-1": 50, "symmetry": "A", "area_percent_of_strongest": null, "kinetic_energy_and_motion": "Rb 42%, S 38%"}, {"frequency_cm-1": 55, "symmetry": "A", "area_percent_of_strongest": 1, "kinetic_energy_and_motion": "Rb 58%, S 25%"}, {"frequency_cm-1": 62, "symmetry": "A", "area_percent_of_strongest": "<1", "kinetic_energy_and_motion": "Rb 69%, S 22%"}, {"frequency_cm-1": 62, "symmetry": "B", "area_percent_of_strongest": "<1", "kinetic_energy_and_motion": "Rb 77%, S 21%"}, {"frequency_cm-1": 66, "symmetry": "A", "area_percent_of_strongest": "<1", "kinetic_energy_and_motion": "Rb 58%, S 27%"}, {"frequency_cm-1": 67, "symmetry": "A", "area_percent_of_strongest": "<1", "kinetic_energy_and_motion": "Rb 68%, S 22%"}, {"frequency_cm-1": 68, "symmetry": "B", "area_percent_of_strongest": "<1", "kinetic_energy_and_motion": "Rb 72%, S 17%"}, {"frequency_cm-1": 71, "symmetry": "B", "area_percent_of_strongest": "<1", "kinetic_energy_and_motion": "Rb 50%, S 27%, Sm 16%"}, {"frequency_cm-1": 73, "symmetry": "A", "area_percent_of_strongest": "<1", "kinetic_energy_and_motion": "Rb 44%, Sm 29%, S 24%"}, {"frequency_cm-1": 75, "symmetry": "B", "area_percent_of_strongest": 2, "kinetic_energy_and_motion": "Sm 40%, Rb 35%, S 23%"}, {"frequency_cm-1": 79, "symmetry": "B", "area_percent_of_strongest": "<1", "kinetic_energy_and_motion": "Rb 53%, S 30%"}, {"frequency_cm-1": 81, "symmetry": "A", "area_percent_of_strongest": "<1", "kinetic_energy_and_motion": "Rb 65%, S 17%"}, {"frequency_cm-1": 88, "symmetry": "A", "area_percent_of_strongest": "<1", "kinetic_energy_and_motion": "S 47%, Rb 41%"}, {"frequency_cm-1": 91, "symmetry": "B", "area_percent_of_strongest": "<1", "kinetic_energy_and_motion": "S 58%, Rb 31%"}, {"frequency_cm-1": 93, "symmetry": "A", "area_percent_of_strongest": 2, "kinetic_energy_and_motion": "S 57%, Rb 30%"}, {"frequency_cm-1": 94, "symmetry": "B", "area_percent_of_strongest": "<1", "kinetic_energy_and_motion": "S 64%, Rb 24%"}, {"frequency_cm-1": 97, "symmetry": "B", "area_percent_of_strongest": "<1", "kinetic_energy_and_motion": "Rb 73%, S 15%"}, {"frequency_cm-1": 97, "symmetry": "A", "area_percent_of_strongest": "<1", "kinetic_energy_and_motion": "Rb 41%, S 32%, Sm 22%"}, {"frequency_cm-1": 102, "symmetry": "B", "area_percent_of_strongest": "<1", "kinetic_energy_and_motion": "S 51%, Rb 39%"}, {"frequency_cm-1": 104, "symmetry": "A", "area_percent_of_strongest": 1, "kinetic_energy_and_motion": "S 63%, Rb 16%"}, {"frequency_cm-1": 105, "symmetry": "A", "area_percent_of_strongest": 1, "kinetic_energy_and_motion": "S 50%, Rb 24%, Sm 16%"}, {"frequency_cm-1": 107, "symmetry": "B", "area_percent_of_strongest": 1, "kinetic_energy_and_motion": "S 60%, Rb 24%"}, {"frequency_cm-1": 112, "symmetry": "A", "area_percent_of_strongest": 1, "kinetic_energy_and_motion": "S 66%, Rb 22%"}, {"frequency_cm-1": 116, "symmetry": "A", "area_percent_of_strongest": 2, "kinetic_energy_and_motion": "S 62%, Rb 22%"}, {"frequency_cm-1": 117, "symmetry": "B", "area_percent_of_strongest": "<1", "kinetic_energy_and_motion": "S 64%, Rb 29%"}, {"frequency_cm-1": 121, "symmetry": "B", "area_percent_of_strongest": "<1", "kinetic_energy_and_motion": "S 72%, Rb 15%"}, {"frequency_cm-1": 125, "symmetry": "B", "area_percent_of_strongest": 1, "kinetic_energy_and_motion": "S 74%; shifts PS₄ groups"}, {"frequency_cm-1": 126, "symmetry": "A", "area_percent_of_strongest": 4, "kinetic_energy_and_motion": "S 77%"}, {"frequency_cm-1": 135, "symmetry": "A", "area_percent_of_strongest": 1, "kinetic_energy_and_motion": "S 82%"}, {"frequency_cm-1": 141, "symmetry": "B", "area_percent_of_strongest": "<1", "kinetic_energy_and_motion": "S 81%"}, {"frequency_cm-1": 142, "symmetry": "A", "area_percent_of_strongest": 11, "kinetic_energy_and_motion": "S 71%, P 23%; shifts PS₄ groups"}, {"frequency_cm-1": 146, "symmetry": "A", "area_percent_of_strongest": 2, "kinetic_energy_and_motion": "S 77%; turns PS₄ groups"}, {"frequency_cm-1": 149, "symmetry": "B", "area_percent_of_strongest": 5, "kinetic_energy_and_motion": "S 84%; turns PS₄ groups"}, {"frequency_cm-1": 154, "symmetry": "B", "area_percent_of_strongest": "<1", "kinetic_energy_and_motion": "S 52%, Sm 35%"}, {"frequency_cm-1": 156, "symmetry": "A", "area_percent_of_strongest": 2, "kinetic_energy_and_motion": "S 62%, Sm 30%; stretches Sm–S"}, {"frequency_cm-1": 162, "symmetry": "B", "area_percent_of_strongest": "<1", "kinetic_energy_and_motion": "S 48%, Sm 34%, P 16%"}, {"frequency_cm-1": 184, "symmetry": "B", "area_percent_of_strongest": "<1", "kinetic_energy_and_motion": "S 93%; turns PS₄ groups"}, {"frequency_cm-1": 186, "symmetry": "A", "area_percent_of_strongest": 7, "kinetic_energy_and_motion": "S 80%; stretches Sm–S"}, {"frequency_cm-1": 204, "symmetry": "A", "area_percent_of_strongest": 7, "kinetic_energy_and_motion": "S 92%; bends PS₄ groups"}, {"frequency_cm-1": 206, "symmetry": "B", "area_percent_of_strongest": 2, "kinetic_energy_and_motion": "S 92%; bends PS₄ groups"}, {"frequency_cm-1": 208, "symmetry": "B", "area_percent_of_strongest": 14, "kinetic_energy_and_motion": "S 93%; bends PS₄ groups"}, {"frequency_cm-1": 208, "symmetry": "A", "area_percent_of_strongest": 5, "kinetic_energy_and_motion": "S 90%; bends PS₄ groups"}, {"frequency_cm-1": 225, "symmetry": "A", "area_percent_of_strongest": "<1", "kinetic_energy_and_motion": "S 96%; bends PS₄ groups"}, {"frequency_cm-1": 225, "symmetry": "B", "area_percent_of_strongest": 9, "kinetic_energy_and_motion": "S 96%; bends PS₄ groups"}, {"frequency_cm-1": 236, "symmetry": "A", "area_percent_of_strongest": 20, "kinetic_energy_and_motion": "S 90%; bends PS₄ groups"}, {"frequency_cm-1": 238, "symmetry": "B", "area_percent_of_strongest": "<1", "kinetic_energy_and_motion": "S 92%; bends PS₄ groups"}, {"frequency_cm-1": 252, "symmetry": "A", "area_percent_of_strongest": 3, "kinetic_energy_and_motion": "S 83%, P 16%; bends PS₄ groups"}, {"frequency_cm-1": 252, "symmetry": "B", "area_percent_of_strongest": 3, "kinetic_energy_and_motion": "S 84%, P 15%; bends PS₄ groups"}, {"frequency_cm-1": 262, "symmetry": "A", "area_percent_of_strongest": 15, "kinetic_energy_and_motion": "S 85%; bends PS₄ groups"}, {"frequency_cm-1": 263, "symmetry": "B", "area_percent_of_strongest": 2, "kinetic_energy_and_motion": "S 86%; bends PS₄ groups"}, {"frequency_cm-1": 264, "symmetry": "A", "area_percent_of_strongest": 1, "kinetic_energy_and_motion": "S 86%; bends PS₄ groups"}, {"frequency_cm-1": 265, "symmetry": "B", "area_percent_of_strongest": "<1", "kinetic_energy_and_motion": "S 85%; bends PS₄ groups"}, {"frequency_cm-1": 275, "symmetry": "A", "area_percent_of_strongest": 3, "kinetic_energy_and_motion": "S 87%; bends PS₄ groups"}, {"frequency_cm-1": 281, "symmetry": "B", "area_percent_of_strongest": 1, "kinetic_energy_and_motion": "S 88%; bends PS₄ groups"}, {"frequency_cm-1": 293, "symmetry": "A", "area_percent_of_strongest": 14, "kinetic_energy_and_motion": "S 87%; bends PS₄ groups"}, {"frequency_cm-1": 296, "symmetry": "B", "area_percent_of_strongest": "<1", "kinetic_energy_and_motion": "S 89%; bends PS₄ groups"}, {"frequency_cm-1": 305, "symmetry": "A", "area_percent_of_strongest": 6, "kinetic_energy_and_motion": "S 91%; bends PS₄ groups"}, {"frequency_cm-1": 306, "symmetry": "B", "area_percent_of_strongest": "<1", "kinetic_energy_and_motion": "S 88%; bends PS₄ groups"}, {"frequency_cm-1": 426, "symmetry": "A", "area_percent_of_strongest": 6, "kinetic_energy_and_motion": "S 100%; stretches P–S symmetrically"}, {"frequency_cm-1": 428, "symmetry": "B", "area_percent_of_strongest": "<1", "kinetic_energy_and_motion": "S 100%; stretches P–S symmetrically"}, {"frequency_cm-1": 429, "symmetry": "B", "area_percent_of_strongest": 1, "kinetic_energy_and_motion": "S 100%; stretches P–S symmetrically"}, {"frequency_cm-1": 429, "symmetry": "A", "area_percent_of_strongest": 100, "kinetic_energy_and_motion": "S 100%; stretches P–S symmetrically"}, {"frequency_cm-1": 523, "symmetry": "A", "area_percent_of_strongest": "<1", "kinetic_energy_and_motion": "P 61%, S 39%; stretches P–S antisymmetrically"}, {"frequency_cm-1": 524, "symmetry": "B", "area_percent_of_strongest": "<1", "kinetic_energy_and_motion": "P 60%, S 39%; stretches P–S antisymmetrically"}, {"frequency_cm-1": 539, "symmetry": "A", "area_percent_of_strongest": 7, "kinetic_energy_and_motion": "P 63%, S 37%; stretches P–S antisymmetrically"}, {"frequency_cm-1": 539, "symmetry": "B", "area_percent_of_strongest": "<1", "kinetic_energy_and_motion": "P 62%, S 38%; stretches P–S antisymmetrically"}, {"frequency_cm-1": 549, "symmetry": "A", "area_percent_of_strongest": "<1", "kinetic_energy_and_motion": "P 63%, S 37%; stretches P–S antisymmetrically"}, {"frequency_cm-1": 549, "symmetry": "B", "area_percent_of_strongest": 1, "kinetic_energy_and_motion": "P 62%, S 38%; stretches P–S antisymmetrically"}, {"frequency_cm-1": 555, "symmetry": "A", "area_percent_of_strongest": "<1", "kinetic_energy_and_motion": "P 62%, S 38%; stretches P–S antisymmetrically"}, {"frequency_cm-1": 561, "symmetry": "B", "area_percent_of_strongest": "<1", "kinetic_energy_and_motion": "P 62%, S 37%; stretches P–S antisymmetrically"}, {"frequency_cm-1": 571, "symmetry": "B", "area_percent_of_strongest": "<1", "kinetic_energy_and_motion": "P 63%, S 37%; stretches P–S antisymmetrically"}, {"frequency_cm-1": 577, "symmetry": "A", "area_percent_of_strongest": 3, "kinetic_energy_and_motion": "P 62%, S 37%; stretches P–S antisymmetrically"}, {"frequency_cm-1": 607, "symmetry": "B", "area_percent_of_strongest": "<1", "kinetic_energy_and_motion": "P 65%, S 35%; stretches P–S antisymmetrically"}, {"frequency_cm-1": 612, "symmetry": "A", "area_percent_of_strongest": 2, "kinetic_energy_and_motion": "P 66%, S 34%; stretches P–S antisymmetrically"}], "optical_modes_by_where_symmetry_allows_them": {"Raman and infrared": "41A + 40B"}, "mean_electronic_permittivity": 3.99}, "ground_state": {"method": "r²SCAN+rVV10", "program": "our DFT code", "energy_above_hull_meV_per_atom": 0, "magnetic_order_without_4f_moments": "none"}, "notes_on_the_results": {"notes": ["Its lines under 50 cm⁻¹ aren't counted among the strongest, in the shares or in the efficiencies. They lie close to the laser's own line, and their areas go nearly as the inverse square of an unsure frequency. As calculated, and in percent of the strongest line above 50 cm⁻¹, those areas are 4 at 35, 4 at 36, under 1 at 40, 19 at 41, 2 at 43, under 1 at 44, under 1 at 48 and under 1 at 50 cm⁻¹.", "In the vibration at 429 cm⁻¹, with the largest move of an atom taken as 0.1 Å, the first-order changes of length include +0.05 to +0.11 Å for P–S (2.01 to 2.07 Å long, and changing most at 2.07), −0.03 to +0.04 Å for Sm–S (2.85 to 3.18 Å long, and changing most at 3.18) and −0.09 to +0.03 Å for Rb–S (3.27 to 3.82 Å long, and changing most at 3.77).", "For the three strongest lines above 50 cm⁻¹, the sites with at least 15% of the kinetic energy are: S2 (20%), S3 (19%), S5 (19%) and S1 (17%) in the A line at 429 cm⁻¹; S4 (42%) and S8 (26%) in the A line at 236 cm⁻¹; S3 (25%), S2 (24%) and S5 (24%) in the A line at 262 cm⁻¹. An element's sites are numbered in the structure's order.", "With a least direct gap of only 2.42 eV in r²SCAN+rVV10, the Raman strengths are rough, and in our test a gap of 1.2 eV gave ZnO the wrong strongest line. They grow fast as a gap narrows, so any error in the gap shows in them, and a laser of 2.33 eV that is near the real gap, or above it, gives other strengths, by resonance.", "Polar modes are given at their transverse frequencies, with only the Raman area that is scattered within about 15 cm⁻¹ of those. Their longitudinal and oblique waves scatter at other frequencies, up to 627 cm⁻¹, and are left out of the lines, the total and the shares."]}, "run_times": {"this_property": ["Our DFT code, r²SCAN+rVV10 finite-difference Γ-point phonons with their ground state (28 atoms, 24 k-points): 1.7 h on 16 vCPUs (Intel Xeon).", "Our DFT code, r²SCAN DFPT permittivity and Born charges with their ground state (28 atoms, 24 k-points, 96-point k-mesh for the field's response in a reduced basis): 4.8 min on 16 vCPUs (AMD EPYC).", "Our DFT code, r²SCAN DFPT Raman tensors and χ⁽²⁾ with their ground state (28 atoms, 24 k-points, 96-point k-mesh for the field's response in a reduced basis): 64 min on 16 vCPUs (Intel Xeon).", "Together these used 46 vCPU-hours."]}}